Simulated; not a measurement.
{"formula": "Pd5Pt6Ga", "space_group": "Immm", "property": "electric field gradients and quadrupole couplings", "method": {"name": "r²SCAN", "program": "our DFT code", "known_error": "In our tests on 74 crystals, 83 quadrupole couplings of various elements lay typically 10% from the measured ones, and within 25% four times in five, though small ones can be far off."}, "notes": ["The gradients are for atoms at rest. Vzz is the tensor's principal value of largest size. A coupling is the size of eQVzz/h, for the isotope's tabulated quadrupole moment Q (Stone, IAEA, INDC(NDS)-0833, 2021). A site's number counts its element's sites in the structure's order. The gradients are calculated with harder PAW data than usual, which can change the gradients at elements other than Pt by about a tenth.", "Spin–orbit coupling is left out, which can move the gradients at and beside Pt. In our tests it moved some heavy elements' by next to nothing, and Bi's in Bi₂Se₃ by over half."], "caution": "Some of these results are doubtful; see the notes after them.", "structure": {"cell": {"a": 3.892, "b": 7.851, "c": 11.764}, "sites": [["Pd", "2a", 0, 0, 0], ["Pd", "4i", 0, 0, 0.3353], ["Pd", "4j", 0.5, 0, 0.165], ["Pt", "4h", 0, 0.2438, 0.5], ["Pt", "8l", 0, 0.2526, 0.1656], ["Ga", "2d", 0.5, 0, 0.5]], "relaxed_in": "r²SCAN", "starting_structure": "a calculated one from the Alexandria database"}, "values": {"sites": {"Pd1": {"Vzz_1e21_V_per_m2": -2.57, "asymmetry": 0.68, "isotope": "105Pd", "quadrupole_coupling_size_MHz": 41.0, "highest_NQR_line_MHz": 11.4}, "Pd2": {"Vzz_1e21_V_per_m2": 1.64, "asymmetry": 0.04, "isotope": "105Pd", "quadrupole_coupling_size_MHz": 26.1, "highest_NQR_line_MHz": 7.83}, "Pd3": {"Vzz_1e21_V_per_m2": 2.13, "asymmetry": 0.54, "isotope": "105Pd", "quadrupole_coupling_size_MHz": 34.1, "highest_NQR_line_MHz": 9.72}, "Ga": {"Vzz_1e21_V_per_m2": -0.65, "asymmetry": 0.8, "isotope": "69Ga", "quadrupole_coupling_size_MHz": 2.7, "highest_NQR_line_MHz": 1.48}}}, "ground_state": {"method": "r²SCAN", "program": "our DFT code", "energy_above_hull_meV_per_atom": 11, "magnetic_order": "none"}, "notes_on_the_results": {"notes": ["At Pt1, a coarser mesh of k-points changes the gradient by 10%.", "At Pt2, a coarser mesh of k-points changes the gradient by 23%.", "By Löwdin's projections, Pt1's d orbitals hold 8.99 electrons, and dxy + dx²−y² − (dxz + dyz)/2 − dz² is +0.04, with z along the axis of Vzz; Pt2's d orbitals hold 8.99 electrons, and dxy + dx²−y² − (dxz + dyz)/2 − dz² is −0.05, with z along the axis of Vzz. These counts move charge from anions to cations, so they compare only between sites with like neighbours, and to about 0.03 electron. A positive imbalance makes Vzz more positive, but uneven p orbitals, which aren't counted, often outweigh it.", "The gradient at Pd1, Pd2, Pd3, Pt1 and Pt2 is what is left of large parts that cancel. In our repeats of gradients over 0.3 × 10²¹ V/m² that passed our other checks, our DFT code's and VASP's sizes differed by over a quarter at 3 of 36 sites of Pd and 12 of 55 of Pt.", "At Pd1, Pd2, Pd3 and Ga, a coarser mesh of k-points may change the gradient by up to a quarter, or by 0.04 × 10²¹ V/m² where it is small.", "Where the asymmetry is near 1, Vzz's sign and axis say little."]}, "run_times": {"this_property": ["Our DFT code, r²SCAN single point with electric field gradients, 2 runs (12 atoms, 800 eV cutoff): 43 s (1,080 k-points) and 44 s (540 k-points) on 16 vCPUs.", "Our DFT code, r²SCAN single point (12 atoms, 540 k-points): 11 s on 16 vCPUs (AMD EPYC).", "Together these used 26 vCPU-minutes."]}}